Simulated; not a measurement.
{"material": "amorphous Ge₂₉Sb₁₇Se₃₀Te₂₄", "family": "infrared chalcogenide glasses", "design": {"base": "Se", "second": "Ge", "second_percent": 29, "third": "Sb", "third_percent": 17, "fourth": "Te", "fourth_percent": 24}, "nominal_atomic_percent": {"Ge": 29.0, "Sb": 17.0, "Se": 30.0, "Te": 24.0}, "method": "One cell of this glass, which learned potentials quenched from the melt and DFT then relaxed. One cell's values scatter about the glass's. The melts were cooled under a load, which was chosen to bring six trial glasses near their measured densities. So fast a quench leaves more disorder than a real glass has, and the composition may really crystallise or unmix. VASP then calculated the cells in r²SCAN+rVV10 at one k-point, without spin. A cell counts as relaxed if no force is over 0.15 eV/Å. A learned potential proposes how the ions follow a strain or a field, and directions in which it slides are pinned. That can leave one cell's modulus a fifth too high. The moduli are Voigt's averages, an upper bound. Neighbours are counted within 0.4 Å of the sum of their covalent radii but not across four-membered rings, and their means are over the atoms. The mean bond length averages each kind of bond's median. The formation energy is from the elements' crystals and molecules, whose runs had their own cutoff and k-meshes, with no correction. The electrons' responses are plain r²SCAN's. The spectrum is of independent electrons on a finer mesh, with the empty bands raised by HSE06's shift. Tauc's line is fitted where α is 100,000 to 400,000 per cm. The index is at 1550 nm, from that spectrum alone. The index leaves out the defects' absorption, below the Tauc gap or under 0.25 eV in r²SCAN. A nearly gapless cell's index can be a fifth from the others'.", "check_against_measurements": {"summary": "Against measurements on chalcogenide films and glasses, this method's mean error, and its root-mean-square error in a change, were: density 3% low and 4% (32 cases, and 1 with no value); Young's modulus 14% low and 20% (32 cases); index 7% high and 11% (18 cases); dielectric constant κ 4% high and 24% (8 cases, and 2 with no value); Tauc gap 22% low and 29% (27 cases). Over amorphous materials of all sorts, they were 1% high and 2% for 50 bond lengths, and 1% high and 13% for 53 coordination numbers. Between like materials the Tauc gap did no better than predicting no change. There were too few cases to judge dielectric constant κ. No formation energy or thermal conductivity was compared.", "properties": {"density": {"bar": "met", "least_change_taken_as_resolved": "10%"}, "Young's modulus": {"bar": "missed, with an error in a change of 20%, against a bar of 13% and 44% for predicting no change", "least_change_taken_as_resolved": "22%"}, "refractive index": {"bar": "missed, with an error in a change of 11%, against a bar of 3.5% and 22% for predicting no change", "least_change_taken_as_resolved": "13%"}, "mean bond length": {"bar": "missed, with an error in a change of 2.7% among films, against a bar of 2% and 22% for predicting no change", "least_change_taken_as_resolved": "4%"}, "mean coordination number": {"bar": "missed, with an error in a change of 13% (15% among films), against a bar of 10% and 69% for predicting no change", "least_change_taken_as_resolved": "17%"}}, "failed": {"Tauc gap, between like materials": "an error in a change of 29%, against a bar of 9% and 24% for predicting no change"}}, "atoms_in_the_cell": {"Ge": 28, "Sb": 16, "Se": 29, "Te": 23}, "density_g_per_cm3": 5.278, "youngs_modulus_gpa": 24.478, "mean_coordination": 2.771, "mean_bond_length_angstrom": 2.626, "formation_energy_ev_per_atom": -0.081, "static_dielectric_constant": 27.459, "refractive_index": 3.918, "tauc_gap_ev": 0.832, "bulk_modulus_gpa": 20.928, "shear_modulus_gpa": 9.378, "electronic_dielectric_constant": 13.033, "hse06_gap_between_levels_at_gamma_ev": 1.09, "failures": [], "structure_from_the_learned_potential": {"cubic_cell_side_angstrom": 14.213, "positions_angstrom": {"Ge": [[7.814, 10.206, 6.527], [1.475, 3.471, 1.555], [4.069, 3.167, 5.072], [5.054, 4.795, 1.94], [9.189, 4.125, 9.106], [8.335, 9.775, 3.073], [2.459, 5.232, 11.387], [7.06, 7.788, 2.11], [6.841, 13.09, 4.968], [14.133, 5.535, 8.195], [2.206, 0.587, 3.781], [12.625, 9.962, 6.498], [5.446, 0.154, 12.009], [0.927, 10.206, 6.127], [8.193, 3.43, 6.068], [0.95, 12.694, 3.373], [6.406, 12.146, 11.47], [0.578, 12.158, 8.853], [4.665, 7.269, 13.353], [4.752, 10.398, 10.834], [6.8, 13.293, 0.877], [0.333, 7.954, 2.463], [10.406, 5.944, 0.835], [10.982, 10.515, 4.603], [2.261, 5.205, 5.114], [2.273, 10.856, 0.403], [2.711, 8.832, 7.254], [11.876, 0.017, 12.522]], "Sb": [[11.956, 1.997, 1.126], [0.081, 1.485, 6.757], [6.452, 0.059, 8.303], [2.798, 0.292, 12.253], [8.779, 3.442, 3.256], [7.399, 7.021, 7.834], [3.4, 0.781, 1.414], [3.101, 1.287, 9.575], [11.887, 14.017, 6.34], [6.004, 4.92, 13.618], [3.65, 5.996, 9.077], [12.595, 4.687, 4.096], [11.18, 10.606, 11.004], [12.502, 2.566, 10.232], [12.461, 10.727, 0.595], [11.885, 7.92, 8.156]], "Se": [[2.093, 4.319, 7.782], [9.434, 5.444, 7.031], [13.042, 8.958, 10.229], [2.777, 5.475, 2.357], [12.372, 11.943, 7.99], [10.141, 5.729, 3.44], [6.05, 1.743, 10.33], [3.512, 0.889, 5.725], [4.63, 12.729, 1.744], [9.203, 8.629, 5.141], [8.014, 6.745, 0.143], [13.335, 1.892, 12.735], [4.093, 13.236, 8.811], [1.525, 12.441, 6.576], [2.352, 7.036, 12.945], [0.317, 9.262, 14.208], [0.444, 0.446, 9.248], [10.785, 13.941, 0.386], [6.49, 5.873, 3.527], [8.908, 12.385, 6.242], [9.17, 2.048, 7.9], [5.655, 8.224, 11.397], [1.793, 7.832, 9.205], [10.821, 4.572, 10.703], [0.559, 2.319, 3.696], [7.794, 12.396, 9.562], [12.71, 3.522, 7.309], [0.947, 13.011, 0.967], [6.646, 1.096, 13.825]], "Te": [[5.463, 2.368, 2.863], [7.143, 5.358, 10.139], [4.907, 10.049, 8.191], [14.115, 5.136, 11.021], [9.678, 3.395, 0.214], [8.393, 13.76, 2.837], [14.044, 6.959, 5.281], [9.221, 8.952, 8.904], [13.5, 5.127, 1.365], [10.428, 0.48, 10.472], [11.03, 1.926, 3.932], [13.338, 12.143, 12.058], [2.513, 11.37, 11.826], [11.962, 8.778, 2.711], [12.602, 12.9, 3.81], [3.365, 3.32, 12.913], [7.764, 11.414, 13.558], [4.767, 8.739, 1.254], [5.762, 3.613, 7.055], [3.97, 7.277, 5.591], [6.051, 10.56, 4.279], [1.837, 10.2, 3.666], [10.672, 9.142, 13.349]]}}, "structure_relaxed_by_dft": {"cubic_cell_side_angstrom": 14.255, "positions_angstrom": {"Ge": [[7.716, 10.255, 6.528], [1.444, 3.451, 1.538], [4.05, 3.234, 5.049], [5.11, 4.773, 1.883], [9.241, 4.141, 9.173], [8.402, 9.786, 3.073], [2.465, 5.178, 11.363], [7.129, 7.811, 2.074], [6.824, 13.106, 4.866], [14.096, 5.57, 8.217], [2.217, 0.612, 3.827], [12.598, 10.056, 6.549], [5.449, 0.149, 11.984], [0.862, 10.21, 6.184], [8.235, 3.403, 6.121], [0.928, 12.737, 3.485], [6.382, 12.161, 11.455], [0.681, 12.21, 8.833], [4.762, 7.256, 13.308], [4.756, 10.376, 10.883], [6.807, 13.335, 0.837], [0.293, 7.981, 2.469], [10.508, 5.912, 0.884], [10.926, 10.609, 4.668], [2.153, 5.186, 5.057], [2.343, 10.866, 0.504], [2.663, 8.863, 7.301], [11.952, 0.003, 12.604]], "Sb": [[11.97, 1.901, 1.29], [0.033, 1.501, 6.804], [6.477, 0.016, 8.306], [2.813, 0.506, 12.237], [8.72, 3.48, 3.24], [7.552, 7.104, 7.77], [3.301, 0.683, 1.344], [3.142, 1.316, 9.464], [11.888, 14.07, 6.461], [6.131, 4.944, 13.621], [3.609, 5.933, 8.976], [12.635, 4.794, 4.002], [11.285, 10.676, 11.05], [12.592, 2.611, 10.352], [12.519, 10.744, 0.635], [11.89, 8.01, 8.195]], "Se": [[1.961, 4.284, 7.746], [9.539, 5.422, 7.08], [13.126, 9.032, 10.245], [2.852, 5.44, 2.321], [12.451, 12.039, 8.085], [10.161, 5.784, 3.458], [6.135, 1.722, 10.302], [3.516, 0.942, 5.786], [4.648, 12.757, 1.772], [9.187, 8.647, 5.21], [8.096, 6.736, 0.108], [13.417, 1.875, 12.839], [4.107, 13.228, 8.867], [1.565, 12.467, 6.533], [2.454, 7.034, 12.894], [0.35, 9.267, 0.109], [0.498, 0.477, 9.269], [10.813, 13.926, 0.41], [6.501, 5.917, 3.482], [8.882, 12.419, 6.183], [9.153, 2.05, 8.02], [5.806, 8.263, 11.385], [1.81, 7.798, 9.259], [10.852, 4.591, 10.788], [0.645, 2.432, 3.778], [7.805, 12.423, 9.557], [12.714, 3.527, 7.389], [0.983, 13.072, 1.021], [6.653, 1.078, 13.824]], "Te": [[5.432, 2.366, 2.872], [7.243, 5.476, 10.134], [4.869, 10.068, 8.231], [14.142, 5.173, 11.116], [9.726, 3.32, 0.32], [8.417, 13.825, 2.768], [13.878, 6.958, 5.367], [9.298, 9.096, 8.885], [13.559, 5.166, 1.229], [10.507, 0.441, 10.544], [10.903, 1.896, 4.023], [13.446, 12.181, 12.117], [2.518, 11.191, 11.96], [11.966, 8.808, 2.756], [12.612, 13.017, 3.883], [3.378, 3.312, 12.977], [7.738, 11.439, 13.56], [4.833, 8.75, 1.155], [5.785, 3.729, 7.007], [3.882, 7.265, 5.653], [6.052, 10.558, 4.183], [1.794, 10.2, 3.709], [10.745, 9.182, 13.396]]}}, "run_times": ["melt and quench on a learned NEP in LAMMPS, and an anneal on PET-MAD-S 1.6, 6 runs (96 to 104 atoms): 1,001 to 1,890 s each on 4 vCPUs (AMD EPYC).", "r²SCAN+rVV10 relaxation in VASP, 6 runs (96 to 104 atoms): 545 to 997 s each on 16 vCPUs (AMD EPYC).", "r²SCAN response to a field in VASP, 4 runs (96 to 104 atoms): 1,821 to 3,554 s each on 16 vCPUs (AMD EPYC).", "r²SCAN+rVV10 force constants in VASP, 4 runs (96 to 104 atoms): 467 to 768 s each on 16 vCPUs (AMD EPYC, Intel Xeon).", "r²SCAN+rVV10 elastic constants in VASP, 6 runs (96 to 104 atoms): 756 to 1,516 s each on 16 vCPUs (AMD EPYC, Intel Xeon).", "HSE06 levels in VASP, 4 runs (96 to 104 atoms): 196 to 276 s each on 16 vCPUs (AMD EPYC).", "r²SCAN optical spectrum in VASP, 4 runs (96 to 104 atoms): 477 to 644 s each on 16 vCPUs (AMD EPYC)."]}